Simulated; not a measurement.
{"formula": "AgPdO2", "space_group": "P2/m", "property": "band gap under pressure", "method": {"name": "r²SCAN, from cells of slightly less and more volume with the shape and atoms relaxed, at 0 K", "program": "dft", "known_error": "In our tests of r²SCAN on nine mostly stiff crystals without moments, the gap's dE/d ln V was on average 1.0 eV from the measured one and its dE/dP 7 meV per GPa, though a soft crystal's error per GPa can be many times that."}, "notes": ["The remaining notes are on the crystal's structure and ground state.", "r²SCAN puts Cu's and Ag's filled d levels too high, so such a compound's gap is typically 0.8 to 1.5 eV too narrow, and can close."], "caution": "Some of these results are doubtful; see the notes after them.", "structure": {"cell": {"a": 6.205, "b": 3.021, "c": 6.338, "beta": 117.28}, "sites": [["Ag", "1a", 0, 0, 0], ["Ag", "1c", 0, 0, 0.5], ["Pd", "1d", 0.5, 0, 0], ["Pd", "1h", 0.5, 0.5, 0.5], ["O", "2m", 0.2626, 0, 0.3585], ["O", "2n", 0.4025, 0.5, 0.7635]], "relaxed_in": "r²SCAN", "starting_structure": "a calculated one from the Materials Project"}, "values": {"gap_slope_with_pressure_meV_per_GPa": -15.2, "gap_slope_with_log_volume_eV": 2.0, "least_direct_gap_slope_with_log_volume_eV": 0.72, "hydrostatic_bulk_modulus_GPa": 132}, "ground_state": {"method": "r²SCAN", "program": "dft", "energy_above_hull_meV_per_atom": 0, "band_gap_eV": 0.25, "magnetic_order": "none"}, "notes_on_the_results": {"notes": ["With 1% less and more volume (steps of 0.01 in ln V), and the shape and atoms relaxed, the pressure changes by +1.34 and −1.29 GPa, which is a bulk modulus of 132 GPa. Each 1% of volume changes a by 0.50%, b by 0.33% and c by 0.34%, and the angles too.", "The r²SCAN gap changes by −20 meV when squeezed and by +20 meV when stretched, so dE/d ln V is 2.00 eV and dE/dP is −15.2 meV per GPa.", "The least direct gap changes by −9 meV when squeezed and by +5 meV when stretched, so its dE/d ln V is 0.72 eV and its dE/dP is −5.5 meV per GPa. The two sides differ, so that slope is rough.", "A slope of under 1 eV in the volume is within the method's error, so even its sign is unsure.", "The remaining notes are on the crystal's structure and ground state.", "Learned potentials relaxed some other structures of this formula and put them higher, and DFT didn't calculate them, so one may still be lower."]}, "run_times": {"this_property": ["r²SCAN relaxation in a fixed cell, 9 runs (8 atoms, 360 k-points): from 7 s (1 step) to 15 s (4 steps) on 16 vCPUs (AMD EPYC), summing to 97 s.", "r²SCAN single point with band energies, 3 runs (8 atoms, 200 k-points): from 9 s to 12 s (both of those: bands at 317 k-points) on 16 vCPUs (AMD EPYC), summing to 33 s.", "Together these used 35 vCPU-minutes."]}}